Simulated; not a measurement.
{"formula": "Rb2CaVF6", "space_group": "Fm-3m", "property": "relaxed structure and formation energy", "method": {"name": "r²SCAN+U (U = 1 eV on V)", "program": "dft", "known_error": "On oxides and halides with a U in our tests, it missed measured formation enthalpies by 0.03 eV per atom and volumes by 1% on average. Its competing phases and elements may have used any of our builds. Put on one zero, their energies agreed within 0.13 meV per atom in nine of ten, but about one magnetic run in fifty ended in another state."}, "notes": ["A learned potential took the relaxation's first steps, and DFT finished it. No distortion of lower symmetry was looked for, except any that an order of spins or orbitals brings, so the crystal may be unstable against one.", "The hull is built from a list of measured and predicted phases of these elements, in the same method. Most of those were relaxed by a learned potential and then loosely by DFT, which in a few left the potential's cell as it was.", "The energies of the metals with a U, and of O₂, F₂ and Cl₂, each have a shift that is fitted to measured formation enthalpies.", "In our tests on fluorides of Cr and Co, the method favoured the metal's higher valence by about 0.2 eV per metal atom, which bears on the energy above the hull.", "The formation energy is relative to bcc Rb, fcc Ca, V's fitted energy and F₂'s fitted energy.", "Our list of phases has no other structure of this formula, so none was compared.", "Its gap is called direct or indirect in the zone of the magnetic cell, which is twice as large as the crystal's primitive cell and folds its bands.", "In our tests on five chlorides and bromides, the gap in r²SCAN with a U was up to 1.5 eV too narrow. We have tested no fluoride, whose gap may be several eV too narrow.", "r²SCAN+U can choose the wrong magnetic order, or give one to a crystal that really has none."], "caution": "Some of these results are doubtful; see the notes after them.", "structure": {"cell": {"a": 8.62}, "sites": [["Rb", "8c", 0.25, 0.25, 0.25], ["Ca", "4a", 0, 0, 0], ["V", "4b", 0.5, 0.5, 0.5], ["F", "24e", 0.2581, 0, 0]], "relaxed_in": "r²SCAN+U (U = 1 eV on V)", "before_relaxation": {"source": "a calculated one from the Alexandria database", "space_group": "Fm-3m", "cell": {"a": 8.769}, "sites": [["Rb", "8c", 0.25, 0.25, 0.25], ["Ca", "4a", 0, 0, 0], ["V", "4b", 0.5, 0.5, 0.5], ["F", "24e", 0.2573, 0, 0]]}}, "values": {"formation_energy_eV_per_atom": -3.409, "energy_above_hull_meV_per_atom": 0, "band_gap_eV": 2.66, "gap_is_direct": false, "least_direct_gap_eV": 2.73, "density_g_per_cm3": 3.9, "volume_Å3_per_atom": 16.01, "magnetic_order": "antiferromagnetic", "kind_of_order_is_decided_in_this_method": false, "net_moment_μB_per_formula_unit": 0.0, "dimensions_of_bonding": 3, "is_polar": false, "nearest_neighbours_Å": {"V–F": 2.09, "Ca–F": 2.22, "Rb–F": 3.05}, "neighbours": {"Rb": "12 F at 3.05 Å [RbF₁₂ cuboctahedron]", "Ca": "6 F at 2.22 Å [CaF₆ octahedron]", "V": "6 F at 2.09 Å [VF₆ octahedron]", "F": "1 V at 2.09 Å, 1 Ca at 2.22 Å and 4 Rb at 3.05 Å"}, "shortest_distances_of_other_pairs_Å": {"Rb–Ca": 3.73, "Rb–V": 3.73}, "lowest_mixture_of_other_formulas": [{"formula": "Rb3Ca2VF9", "space_group": "P-3m1", "share_of_atoms": 0.5, "formation_energy_eV_per_atom": -3.515, "structure_is_from": "Alexandria"}, {"formula": "Rb3CaV2F9", "space_group": "P-3m1", "share_of_atoms": 0.5, "formation_energy_eV_per_atom": -3.296, "structure_is_from": "Alexandria"}], "energy_above_that_mixture_meV_per_atom": -3}, "notes_on_the_results": {"notes": ["The lowest orders that were compared lie within 1 meV per magnetic atom of each other, so in this method the crystal would order only below about 10 K, if at all, unless other pairs of spins couple more strongly.", "Through its 6 F, Ca shares corners with 6 V. Through its 6 F, V shares corners with 6 Ca. That count leaves out Rb.", "The relaxed crystal is itself among the listed phases, one from Alexandria.", "The magnetic order is undecided, since the lowest states are too close to rank with confidence.", "The gap depends on the order: in r²SCAN+U and on the same k-points, another state, with a net moment of 3.0 μB per formula unit, has a gap that is 0.09 eV narrower.", "Occupations of the d shells' natural orbitals, out of 1 for each spin, with U = 1 eV on V: V, majority 1.00, 0.99 × 2, 0.11 × 2 and minority 0.10 × 2, 0.04 × 3."]}, "run_times": {"relaxation_and_ground_state": ["The learned potential PET-OMat, first guess at the structure, which DFT may not use (10 atoms): 9 s on 4 vCPUs (AMD EPYC).", "r²SCAN+U single point, 6 runs (spin-polarised): from 4 s (10 atoms, 4×4×4 k-mesh, light settings) to 16 s (20 atoms, 108 k-points) on 4 vCPUs (AMD EPYC), summing to 55 s.", "r²SCAN+U relaxation (10 atoms, 4×4×4 k-mesh, spin-polarised, 5 steps): 7 s on 4 vCPUs (AMD EPYC).", "r²SCAN+U single point (10 atoms, 4×4×4 k-mesh, light settings): 4 s on 4 vCPUs (AMD EPYC).", "r²SCAN+U single point with band energies, 2 runs (20 atoms, 108 k-points, spin-polarised): 15 s (bands at 23 k-points) and 24 s (bands at 64 k-points) on 16 vCPUs (AMD EPYC).", "Together these used 15 vCPU-minutes."]}}